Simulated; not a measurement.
{"formula": "Co3FeS4", "space_group": "P-43m", "property": "surface energy and work function", "of": {"face": "(1 1 1)", "terminations": ["Fe, with 4 S at 0.76 Å beneath it as cut", "3 Co, with 4 S at 0.76 Å beneath it as cut"]}, "method": {"name": "r²SCAN on a slab", "program": "dft", "known_error": "In our r²SCAN tests on four faces of Fe and Ni, work functions were 0.25 to 1.0 eV too low, and Fe's mean surface energy matched measurement; other magnets' are untested."}, "notes": ["The slab was started in the crystal's magnetic order, and no other was tried at the face.", "The surface stress is rough: in our test on one face of a metal, it went from 0.8 to 1.9 N/m with the mesh and the thickness.", "The moments are sizes, for each element's outermost atoms, however deep those lie. Each is within a sphere whose radius is about 0.4 of its atom's shortest bond, so a change in that bond at the face changes the value by that alone.", "The cut breaks 6.3 Co–Fe (2.63 Å), 6.3 Co–S (2.26 Å) and 2.1 Fe–S (2.23 Å) bonds per nm², for the two new faces together.", "The slab's two sides differ, so its energy and stress are their means, and any pair of numbers is in the order of the terminations.", "The slab is bare and stoichiometric. A learned potential (PET-OMat) chose its cut and starting positions, from which r²SCAN relaxed it, with its middle held. A reconstruction may have been missed, and no other thickness was tried.", "The remaining notes are on the crystal's structure and ground state.", "Without a U, r²SCAN can turn an insulating sulfide or selenide with moments into a metal, as r²SCAN did GaV₄S₈ in our tests, though most such metals had no gap in HSE06 either.", "r²SCAN can give a metal moments that are too large, or that the real one lacks, and can choose the wrong order."], "caution": "Some of these results are doubtful; see the notes after them.", "values": {"mean_surface_energy_J_per_m2": 0.62, "work_function_eV": [4.7, 5.29], "mean_tensile_surface_stress_averaged_over_directions_N_per_m": -0.3, "outer_atoms_move_out_from_slab_middle_A": [{"Fe": 0.06}, {"Co": {"least": -2.31, "greatest": -1.02}}], "moment_within_spheres_of_topmost_atoms_μB": [{"Fe": 2.95, "Co": 1.98}, {"Fe": 2.75, "Co": 1.99}], "their_moment_within_spheres_in_the_crystal_μB": [{"Fe": 2.89, "Co": 1.84}, {"Fe": 2.89, "Co": 1.84}]}, "structure": {"cell": {"a": 5.256}, "sites": [["Co", "3c", 0, 0.5, 0.5], ["Fe", "1b", 0.5, 0.5, 0.5], ["S", "4e", 0.2546, 0.2546, 0.2546]], "relaxed_in": "r²SCAN", "starting_structure": "a calculated one from the Alexandria database", "slab": {"atoms": 32, "thickness_A": 12.1, "surface_cell": {"a": 7.43, "b": 7.43, "gamma": 60.0}}}, "ground_state": {"method": "r²SCAN", "program": "dft", "energy_above_hull_meV_per_atom": 77, "magnetic_order": "ferrimagnetic"}, "notes_on_the_results": {"notes": ["Relaxing forms new Co–S bonds of 2.49 Å in place of severed ones.", "It moves Co atoms by up to 2.4 Å, so the values are of a face that has rearranged, and may no longer end as it was cut."]}, "run_times": {"this_property": ["The learned potential PET-OMat, first guess at the structure, which DFT may not use (8 atoms): 8 s on 4 vCPUs (Intel Xeon).", "The learned potential PET-OMat, screening and relaxations of candidate slabs, 3 runs (at most 96 atoms): from 34 s (1 face) to 3.9 min (8 faces) on 16 vCPUs (Intel Xeon), summing to 5.9 min.", "r²SCAN relaxation in a fixed cell, 3 runs (spin-polarised, cell with vacuum): from 2.4 min (24 atoms, 35 k-points, 7 steps) to 2.7 min (32 atoms, 25 k-points, 9 steps) on 16 vCPUs (AMD EPYC), summing to 7.6 min.", "r²SCAN single point, 4 runs (spin-polarised): from 40 s (16 atoms, 858 k-points) to 4.0 min (32 atoms, 64 k-points, cell with vacuum) on 16 vCPUs (AMD EPYC), summing to 10 min.", "r²SCAN single point, 2 runs (8 atoms, spin-polarised): 3.7 min (1,584 k-points) and 4.0 min (1,408 k-points) on 4 vCPUs (Intel Xeon).", "Together these used 6.8 vCPU-hours.", "These runs were for 3 cuts of its faces together."]}}